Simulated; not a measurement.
{"formula": "K3Ce2PaSe6", "space_group": "C2/m", "property": "magnetic ground state among collinear orders", "method": {"name": "r²SCAN+rVV10", "program": "dft", "known_error": "On compounds of Ce, Yb and the actinides in our tests, it told rightly whether a magnet has a net moment or is an antiferromagnet in 29 of 41, and gave moments to 30 of 43 that have no magnetic order. Its competing phases and elements may have used any of our builds. Put on one zero, their energies agreed within 0.13 meV per atom in nine of ten, but about one magnetic run in fifty ended in another state."}, "notes": ["The moments are spins alone, and a site's is that within a sphere whose radius is about 0.4 of its atom's shortest bond.", "The values with spin–orbit coupling rest on a further run, with no atom moved and the spins started along c. All the others leave it out. A small change in Ce's spin doesn't show that the coupling matters little.", "The polarisation is averaged over about 0.1 eV.", "Few compounds of Pa have been made, so a missing competing phase is likelier than usual.", "r²SCAN leaves the 4f electron of trivalent Ce at the Fermi level, which can make an insulator a metal. A partly filled 4f shell has several states in r²SCAN, and a calculation can end in one that is up to 0.1 eV per atom above the lowest.", "A partly filled 5f shell has several states in r²SCAN, and a calculation can end in one that is up to 0.1 eV per atom above the lowest, with another gap and another ranking of the magnetic orders.", "The moments on protactinium are the spins alone, without the orbital moment, which opposes the spin and is usually as large or larger. The real moments on protactinium, and their order, may be quite different, or they may vanish.", "r²SCAN+rVV10 can give a metal moments that are too large, or that the real one lacks, and can choose the wrong order.", "The moment on Ce is the spin alone, without the orbital moment, which opposes the spin and is usually larger."], "caution": "Some of these results are doubtful; see the notes after them.", "structure": {"cell": {"a": 7.503, "b": 12.987, "c": 7.963, "beta": 108.32}, "sites": [["K", "2a", 0, 0, 0], ["K", "4g", 0, 0.3315, 0], ["Ce", "4h", 0, 0.1672, 0.5], ["Pa", "2d", 0, 0.5, 0.5], ["Se", "4i", 0.2461, 0, 0.7143], ["Se", "8j", 0.2344, 0.3378, 0.7152]], "relaxed_in": "r²SCAN+rVV10", "starting_structure": "a calculated one from the Alexandria database"}, "values": {"magnetic_order": "ferromagnetic", "kind_of_order_is_decided_in_this_method": false, "net_moment_μB_per_formula_unit": 4.0, "magnetisation_T": 0.13, "site_moments_μB": {"Ce": 1.13, "Pa": 1.29}, "spin_polarisation_at_fermi_level_percent": 98, "whole_band_gap_of_the_insulating_spin_eV": 2.76, "with_spin_orbit": {"sizes_of_spin_moments_μB": {"Ce": 1.12, "Pa": 1.14}, "net_spin_moment_μB_per_formula_unit": 3.88}, "without_it_on_the_same_k_points": {"sizes_of_spin_moments_μB": {"Ce": 1.13, "Pa": 1.28}, "net_spin_moment_μB_per_formula_unit": 4.0}, "list_of_orders_from_another_structure_or_filling": [{"order": "spins opposed in half of the Ce–Ce pairs at 4.32 Å, half at 7.95 Å and none of the Ce–Pa pairs at 4.32 Å", "energy_meV_per_magnetic_atom": -17.4}, {"order": "spins opposed in all of the Ce–Ce pairs at 4.32 Å, all at 7.95 Å and all of the Ce–Pa pairs at 4.32 Å", "energy_meV_per_magnetic_atom": -7.0}, {"order": "spins opposed in half of the Ce–Ce pairs at 4.32 Å, half at 7.95 Å and all of the Ce–Pa pairs at 4.32 Å", "energy_meV_per_magnetic_atom": -5.9}, {"order": "parallel spins", "energy_meV_per_magnetic_atom": 0}, {"order": "Ce opposed to Pa (spins opposed in none of the Ce–Ce pairs at 4.32 Å, none at 7.95 Å and all of the Ce–Pa pairs at 4.32 Å)", "energy_meV_per_magnetic_atom": 34}]}, "ground_state": {"method": "r²SCAN+rVV10", "program": "dft", "energy_above_hull_meV_per_atom": 19}, "notes_on_the_results": {"notes": ["By their coarse meshes of k-points, the list's energies can be several meV off.", "The runs in the list of orders had another structure, spin state or filling of the orbitals than the ground state, so their energies don't measure the coupling of its spins.", "The magnetic order is undecided, since an order that lay near or below parallel spins in rougher runs has no final run on this structure. The values are for the lowest that has one.", "This is the lowest state found from 12 collinear starts. The list's distances and energies, per Ce or Pa atom, are from rougher runs with fewer k-points, on the structure to which parallel spins first relaxed. With the two compared states relaxed and with the full k-points, the best other state lies 9.5 meV per Ce or Pa atom higher. The list leaves out further states, from +1.6 up.", "Parallel spins gain 25 meV per Ce or Pa atom by a distortion that changes the crystal's symmetry, to which an opposed order led. Much of that gain may come from another filling of the f orbitals, and not from the atoms' moves.", "A distortion to a lower symmetry shifts atoms by up to 0.02 Å, which is averaged out in the structure that is given.", "Another order, which lay 7.0 meV per Ce or Pa atom below parallel spins in the rougher runs, has no final run on this state's structure. So their lead may be smaller.", "It is a half-metal, with its gap in the minority spin. r²SCAN puts the filled 5f levels of protactinium too high and the empty ones too low, which can close a gap, and then makes its magnetic order and spin polarisation unreliable.", "Spin–orbit coupling takes the ground state's density of states at the Fermi level from 0.52 to 0.63 per eV per atom."]}}